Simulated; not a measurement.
{"formula": "La2BiO2", "space_group": "I4/mmm", "property": "dilute substitutional solute", "of": {"solute": "Ba"}, "method": {"name": "r²SCAN supercell, relaxed in a fixed cell and corrected for its strain", "program": "dft", "known_error": "In pure non-magnetic metals, plain r²SCAN missed 22 measured heats of solution by 0.13 eV on average and up to 0.5, 32 changes of volume by 0.6 Å³ and up to 3.8, with transition metals' the worst, and 18 bindings with a vacancy by 0.07 eV and up to 0.2, and all three heats at saturation were 0.3 to 0.7 eV too high; no compound was checked."}, "notes": ["One atom of Ba took the place of one of La or Bi or O in a supercell of 50 atoms that repeats every 9.6 Å, and the atoms were relaxed in the fixed cell. Each of three unlike sites was calculated.", "No site between the atoms was calculated. Each relaxation kept its starting symmetry, so a lower form with less would have been missed. Zero-point motion and the entropy of vibrations are left out.", "The values leave out spin–orbit coupling."], "caution": "Some of these results are doubtful; see the notes after them.", "structure": {"cell": {"a": 4.077, "c": 14.239}, "sites": [["La", "4e", 0, 0, 0.3353], ["Bi", "2a", 0, 0, 0], ["O", "4d", 0, 0.5, 0.25]], "relaxed_in": "r²SCAN", "starting_structure": "a calculated one from the Materials Project"}, "values": {"replaces": "La", "heat_of_solution_from_its_element_eV": -2.17, "chemical_potential_of_the_replaced_atom_for_that_heat_from_its_element_eV": -3.55, "heat_of_solution_at_saturation_eV": 0.17, "change_of_volume_Å3_per_solute_atom": 16.4}, "ground_state": {"method": "r²SCAN", "program": "dft", "energy_above_hull_meV_per_atom": 0, "magnetic_order": "none"}, "notes_on_the_results": {"notes": ["Its heat of solution on La is −2.17 eV, counted from bcc Ba (space group Im-3m), so dissolving it gives off heat. That is for the growth of the host that favours the solute most, with a chemical potential, counted from the element at 0 K, of −3.55 eV for La, in equilibrium with elemental Bi and solid La₂O₃ from the Materials Project. It would be −0.02 eV on Bi and 2.49 eV on O, in the growth that favours each. So those differences aren't site preferences. In a growth in which the host is poorest in La, the Ba prefers the site of La to that of Bi by 3.67 eV. In a growth in which the host is poorest in Bi, the Ba prefers the site of Bi to that of La by 0.29 eV. In a growth in which the host is poorest in O, the Ba prefers the site of Bi to that of La by 0.29 eV. At saturation the heat on La is 0.17 eV, with chemical potentials, counted from the elements at 0 K, of −1.88 eV for Ba and −3.09 eV for La, in equilibrium with solid Ba₂Bi₃ from the Materials Project and solid La₂O₃ from the Materials Project. The higher that is, the less dissolves.", "Relaxing moves the nearest atoms: 4 O by 0.07 Å outwards on average. By the cell's stress and the host's bulk modulus, each atom of Ba would swell the crystal by 16.4 Å³, or 69% of a mean atom's volume. For the fixed cell's strain, 0.04 eV has been taken off its energy there. For so large a misfit, larger cells changed the heats by up to 0.2 eV in our tests. No moment was put on the solute."]}, "run_times": {"this_property": ["Choice of a supercell: 3 s on 16 vCPUs (AMD EPYC).", "r²SCAN single point, 3 runs (5 atoms, 1,280 k-points): 21 to 27 s each on 4 vCPUs (AMD EPYC), summing to 75 s.", "r²SCAN single point, 6 runs (50 atoms, 128 k-points): 2.0 to 3.0 min each on 16 vCPUs (AMD EPYC), summing to 15 min.", "r²SCAN relaxation in a fixed cell, 6 runs (50 atoms, 18 k-points): from 32 s (4 steps) to 5.0 min (18 steps) on 16 vCPUs (AMD EPYC), summing to 12 min.", "Together these used 7.3 vCPU-hours.", "Its runs, timed or not, include those on the perfect crystal, but not any shared ones behind its elements' energies and its competing phases."]}}